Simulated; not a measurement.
{"formula": "RbKCoBr4", "space_group": "P2_1/m", "property": "relaxed structure and formation energy", "method": {"name": "r²SCAN+U+rVV10 (U = 2.3 eV on Co)", "program": "dft", "known_error": "On oxides and halides with a U in our tests, it missed measured formation enthalpies by 0.03 eV per atom and volumes by 2% on average. Its competing phases and elements may have used any of our builds. Put on one zero, their energies agreed within 0.13 meV per atom in nine of ten, but about one magnetic run in fifty ended in another state."}, "notes": ["A learned potential took the relaxation's first steps, and DFT finished it. No distortion of lower symmetry was looked for, except any that an order of spins or orbitals brings, so the crystal may be unstable against one.", "The hull is built from a list of measured and predicted phases of these elements, in the same method. Most of those were relaxed by a learned potential and then loosely by DFT, which in a few left the potential's cell as it was.", "The energies of the metals with a U, and of O₂, F₂ and Cl₂, each have a shift that is fitted to measured formation enthalpies.", "A label such as Br1 counts that element's sites, in the structure's order.", "The formation energy is relative to bcc Rb, bcc K, Co's fitted energy and solid Br₂.", "Our list of phases has no other structure of this formula, so none was compared.", "Its gap is called direct or indirect in the zone of the magnetic cell, which is twice as large as the crystal's primitive cell and folds its bands.", "In our tests on five chlorides and bromides, the gap in r²SCAN with a U was up to 1.5 eV too narrow.", "r²SCAN+U+rVV10 can choose the wrong magnetic order, or give one to a crystal that really has none."], "caution": "Some of these results are doubtful; see the notes after them.", "values": {"formation_energy_eV_per_atom": -1.446, "energy_above_hull_meV_per_atom": 0, "band_gap_eV": 3.28, "gap_is_direct": false, "least_direct_gap_eV": 3.33, "density_g_per_cm3": 3.59, "volume_Å3_per_atom": 33.21, "magnetic_order": "antiferromagnetic", "kind_of_order_is_decided_in_this_method": true, "net_moment_μB_per_formula_unit": 0.0, "dimensions_of_bonding": 3, "is_polar": false, "nearest_neighbours_Å": {"Co–Br": 2.41, "K–Br": 3.27, "Rb–Br": 3.4}, "neighbours": {"Rb": "8 Br at 3.40 to 3.79 Å", "K": "9 Br (6 at 3.27 to 3.39 and 3 at 3.88 to 4.06 Å) and 2 Co at 3.75 and 3.89 Å", "Co": "4 Br at 2.41 Å [CoBr₄ tetrahedron, angles 103 to 115°]", "Br1": "1 Co at 2.41 Å, 4 K (1 at 3.31, 2 at 3.88 and 1 at 4.06 Å) and 1 Rb at 3.40 Å", "Br2": "1 Co at 2.41 Å, 1 K at 3.27 Å and 3 Rb (1 at 3.42 and 2 at 3.79 Å)", "Br3": "1 Co at 2.41 Å, 2 K at 3.32 and 3.39 Å and 2 Rb at 3.51 Å"}, "lowest_mixture_of_other_formulas": [{"formula": "K2CoBr4", "space_group": "P2_1/m", "share_of_atoms": 0.5, "formation_energy_eV_per_atom": -1.43, "structure_is_by_analogy": true}, {"formula": "Rb2CoBr4", "space_group": "P2_1/m", "share_of_atoms": 0.5, "formation_energy_eV_per_atom": -1.459, "structure_is_by_analogy": true}], "energy_above_that_mixture_meV_per_atom": -2}, "structure": {"cell": {"a": 7.106, "b": 7.361, "c": 9.428, "beta": 109.46}, "sites": [["Rb", "2e", 0.2154, 0.25, 0.4228], ["K", "2e", 0.288, 0.25, 0.9548], ["Co", "2e", 0.7078, 0.25, 0.797], ["Br", "2e", 0.891, 0.25, 0.0634], ["Br", "2e", 0.9127, 0.25, 0.6387], ["Br", "4f", 0.5161, 0.4943, 0.2601]], "relaxed_in": "r²SCAN+U+rVV10 (U = 2.3 eV on Co)", "before_relaxation": {"source": "a calculated one from the Alexandria database", "space_group": "P2_1/m", "cell": {"a": 7.449, "b": 7.594, "c": 9.539, "beta": 108.47}, "sites": [["Rb", "2e", 0.2226, 0.25, 0.4273], ["K", "2e", 0.2803, 0.25, 0.9512], ["Co", "2e", 0.7152, 0.25, 0.802], ["Br", "2e", 0.8924, 0.25, 0.0601], ["Br", "2e", 0.9102, 0.25, 0.6433], ["Br", "4f", 0.4963, 0.5019, 0.2523]]}}, "notes_on_the_results": {"notes": ["Occupations of the d shells' natural orbitals, out of 1 for each spin, with U = 2.3 eV on Co: Co, majority 1.00 × 5 and minority 0.99 × 2, 0.13, 0.12, 0.11.", "The electrons with a U may settle in several states, and this is the lowest that a search found in this cell."]}, "run_times": {"relaxation_and_ground_state": ["The learned potential PET-OMat, first guess at the structure, which DFT may not use (14 atoms): 9 s on 4 vCPUs (AMD EPYC).", "r²SCAN+U+rVV10 single point, 14 runs (spin-polarised): from 12 s (14 atoms, 3×3×3 k-mesh) to 53 s (28 atoms, 45 k-points) on 16 vCPUs (Intel Xeon), summing to 4.7 min.", "r²SCAN+U+rVV10 single point, 6 runs (14 atoms, 24 k-points): from 16 s (light settings) to 37 s (spin-polarised, light settings) on 4 vCPUs (Intel Xeon), summing to 2.7 min.", "r²SCAN+U+rVV10 search for the lowest filling of the orbitals, 2 runs (spin-polarised, light settings): 82 s (28 atoms, 3 k-points) and 2.4 min (14 atoms, 6 k-points) on 4 vCPUs (Intel Xeon).", "r²SCAN+U+rVV10 relaxation (14 atoms, 3×3×3 k-mesh, spin-polarised, 8 steps): 85 s on 16 vCPUs (Intel Xeon).", "r²SCAN+U+rVV10 single point with band energies, 3 runs (28 atoms, 45 k-points, spin-polarised): from 67 s (bands at 15 k-points) to 2.4 min (bands at 78 k-points) on 16 vCPUs (Intel Xeon), summing to 5.6 min.", "Together these used 3.6 vCPU-hours."]}}